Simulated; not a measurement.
{"formula": "LaMg2Ge2", "space_group": "P4/mmm", "property": "orbital make-up of the electronic states", "method": {"name": "r²SCAN, with Löwdin's projections of the states", "program": "our DFT code", "known_error": "In our tests on 61 crystals, our DFT code and VASP agreed within 0.05 eV on a centre and 1 point on a share nine times in ten, but another choice of orbitals often changes a share by 10 to 60% of itself, and typically moves a centre by 0.1 eV, or by 0.3 for an early metal's d and 0.7 for a metal's p."}, "notes": ["Our DFT code projects the states on free atoms' orbitals, made orthogonal by Löwdin's method, and our own script averages over energy, so counts and shares are approximate.", "A shell's centre is the mean energy of the middle 80% of its filled states, over all its element's atoms, and its marks are the means around their 10% and 90% points. Its count includes its share of the bonds, so a formally empty shell has one too.", "Energies are from the Fermi level, and states are counted down to −12 eV, or −17 for La 5d, Ge 4s and Ge 4p. A shell may have gaps between its marks, so its centre is a mean and needn't be a level. Weight in a distant band can pull a mark far out, and the centre too.", "Densities of states are of both spins, and are converged to about 5%, except beside narrow peaks and in dips. Those at the Fermi level are averaged over about 0.1 eV, so beside a steep edge they take in its tail.", "The rest of the states lies in shells that aren't named, such as most elements' outer s, or in no orbital, as between the atoms. Most metals' empty p shells aren't projected on, so their neighbours' counts and shares take in part of that weight.", "The d shell of La is wide enough to take in part of the neighbours' states, so its weight in the filled states and at the Fermi level can be too high.", "The f shell of La is empty in the free atom, so its count is mixed in from other states, and its weight in the filled states and at the Fermi level depends much on the projection."], "values": {"filled_shells": {"La 5d": {"electrons_per_atom": 2.4, "centre_eV": -2.18, "lower_mark_eV": -7.1, "upper_mark_eV": -0.4}, "La 4f": {"electrons_per_atom": 0.2, "centre_eV": -1.44, "lower_mark_eV": -4.6, "upper_mark_eV": -0.2}, "Ge 4s": {"electrons_per_atom": 1.5, "centre_eV": -8.66, "lower_mark_eV": -10.4, "upper_mark_eV": -4.2}, "Ge 4p": {"electrons_per_atom": 3.4, "centre_eV": -2.71, "lower_mark_eV": -5.8, "upper_mark_eV": -1.0}}, "states_at_the_fermi_level_per_eV_per_atom": 0.32, "mean_states_per_eV_per_atom_in_ranges_from_the_fermi_level": {"−1.5 to 0 eV": 0.39, "−0.3 to 0 eV": 0.27, "0 to 0.3 eV": 0.41, "0 to 1.5 eV": 0.36}, "shares_at_the_fermi_level_percent": {"Ge 4p": 38, "La 5d": 34, "La 4f": 7, "Ge 4s": 4, "the rest": 17}, "states_at_the_fermi_level_per_eV_per_atom_of_its_element": {"La 5d": 0.53, "La 4f": 0.11, "Ge 4s": 0.034, "Ge 4p": 0.3}}, "structure": {"cell": {"a": 4.35, "c": 5.933}, "sites": [["La", "1a", 0, 0, 0], ["Mg", "2e", 0, 0.5, 0.5], ["Ge", "2h", 0.5, 0.5, 0.2052]], "relaxed_in": "r²SCAN", "starting_structure": "a calculated one, made by putting other elements into a structure from the Materials Project or the Crystallography Open Database and relaxing it with the learned potential PET-OMat"}, "ground_state": {"method": "r²SCAN", "program": "our DFT code", "energy_above_hull_meV_per_atom": 16, "magnetic_order": "none"}, "notes_on_the_results": {"notes": ["Within 1.5 eV of the Fermi level the density of states, per eV and atom and averaged over about 0.1 eV, is highest (0.89) at the upper end of that range. Within 1.5 eV of the Fermi level it is lowest (0.16) at +0.75 eV."]}, "run_times": {"this_property": ["Our DFT code, r²SCAN single point with density of states (5 atoms, 384 k-points, 2,475-point k-mesh for the density of states): 22 s on 4 vCPUs (Intel Xeon)."]}}